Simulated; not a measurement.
{"formula": "Cs2Se3S2", "space_group": "C2/m", "property": "relaxed structure and formation energy", "method": {"name": "r²SCAN+rVV10", "program": "dft"}, "notes": ["A learned potential took the relaxation's first steps, and DFT finished it. No distortion of lower symmetry was looked for, except any that an order of spins or orbitals brings, so the crystal may be unstable against one.", "The hull is built from a list of measured and predicted phases of these elements, in the same method. Most of those were relaxed by a learned potential and then loosely by DFT, which in a few left the potential's cell as it was.", "A label such as Se1 counts that element's sites, in the structure's order.", "The formation energy is relative to bcc Cs, trigonal Se and orthorhombic S₈."], "caution": "Some of these results are doubtful; see the notes after them.", "structure": {"cell": {"a": 17.818, "b": 5.239, "c": 5.296, "beta": 101.37}, "sites": [["Cs", "4i", 0.3843, 0, 0.6668], ["Se", "2a", 0, 0, 0], ["Se", "4i", 0.231, 0, 0.0318], ["S", "4i", 0.1155, 0, 0.7958]], "relaxed_in": "r²SCAN+rVV10", "before_relaxation": {"source": "a calculated one from the Alexandria database", "space_group": "C2/m", "cell": {"a": 17.948, "b": 5.275, "c": 5.684, "beta": 101.44}, "sites": [["Cs", "4i", 0.3853, 0, 0.6673], ["Se", "2a", 0, 0, 0], ["Se", "4i", 0.2295, 0, 0.0239], ["S", "4i", 0.114, 0, 0.7999]]}}, "values": {"formation_energy_eV_per_atom": -0.683, "energy_above_hull_meV_per_atom": 79, "cohesive_energy_eV_per_atom": 2.94, "band_gap_eV": 0.0, "states_at_fermi_level_per_eV_per_atom": 0.06, "unenhanced_sommerfeld_coefficient_mJ_per_K2_per_mol_of_atoms": 0.13, "density_g_per_cm3": 3.88, "volume_Å3_per_atom": 34.62, "magnetic_order": "none", "dimensions_of_bonding": 3, "is_polar": false, "nearest_neighbours_Å": {"Se–S": 2.19, "Cs–Se": 3.58}, "neighbours": {"Cs": "6 Se at 3.58 to 3.89 Å and 4 S (2 at 3.59 and 2 at 3.87 Å) [2 more Se at 4.67 Å]", "Se1": "2 S at 2.51 Å (180° apart) and 4 Cs at 3.58 Å", "Se2": "1 S at 2.19 Å, 2 Se at 2.74 Å and 4 Cs (1 at 3.65, 2 at 3.86 and 1 at 3.89 Å)", "S": "2 Se at 2.19 and 2.51 Å (121° apart) and 4 Cs (2 at 3.59 and 2 at 3.87 Å)"}, "lowest_mixture_of_other_formulas": [{"formula": "Cs2Se5", "space_group": "P2_12_12_1", "share_of_atoms": 0.6, "formation_energy_eV_per_atom": -0.75, "structure_is_from": "the Materials Project"}, {"formula": "Cs2S5", "space_group": "P2_12_12_1", "share_of_atoms": 0.4, "formation_energy_eV_per_atom": -0.779, "structure_is_from": "the Materials Project"}], "energy_above_that_mixture_meV_per_atom": 79}, "notes_on_the_results": {"notes": ["The states at the Fermi level are averaged over about 0.1 eV. Its bands overlap so little that this average may be what gives it most of them, so they and the Sommerfeld coefficient are only rough.", "Another structure of this formula, one from Alexandria in space group Cm, is level with the crystal, and has nearly the same volume.", "No moments survive from a start with parallel spins.", "Any gap is under 0.05 eV, as the valence and conduction bands touch or nearly do.", "Its bands, in r²SCAN+rVV10, touch or overlap only slightly, and that functional can close a real gap."], "on_the_method": {"known_error": "On compounds with a large volume per atom in our tests, it missed measured formation enthalpies by 0.06 eV per atom and volumes by 1.7% on average. Its competing phases and elements may have used any of our builds. Put on one zero, their energies agreed within 0.13 meV per atom in nine of ten, but about one magnetic run in fifty ended in another state."}}, "run_times": {"relaxation_and_ground_state": ["The learned potential PET-MAD, first guess at the structure, which DFT may not use (7 atoms): 13 s on 4 vCPUs (AMD EPYC).", "r²SCAN+rVV10 single point, 2 runs (7 atoms): 17 s (144 k-points, light settings) and 18 s (36 k-points, spin-polarised) on 4 vCPUs (Intel Xeon).", "r²SCAN+rVV10 single point, 2 runs (7 atoms): 6 s (144 k-points, spin-polarised, light settings) and 12 s (392 k-points) on 16 vCPUs (Intel Xeon).", "r²SCAN+rVV10 relaxation, 2 runs (7 atoms, 10 steps): 12 s (72 k-points) and 29 s (168 k-points) on 16 vCPUs (Intel Xeon).", "r²SCAN+rVV10 single point with band energies, 3 runs (7 atoms, 216 k-points): from 11 s (bands at 37 k-points) to 14 s (bands at 44 k-points) on 16 vCPUs (Intel Xeon), summing to 39 s.", "Together these used 29 vCPU-minutes."]}}